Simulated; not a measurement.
{"step": "Ti(N(CH3)2)2(NH)Cl* → Ti(N(CH3)2)2NCl* + H*", "face": "TiN(100)", "about": "Part of a network of reactions for the thermal atomic layer deposition of TiN on itself. The slab was cut from the crystal at rev-vdW-DF2's lattice (a = 4.230 Å), and is 6.4 Å thick, with its lowest 50% of atoms held and N and Ti outermost. In rev-vdW-DF2 it had the lowest surface energy of 6 endings with the film's own formula, of 6 low-index faces that aren't polar, each in its smallest cell. In rev-vdW-DF2's tests of this slab with Cl, CO and an adatom, a finer k-mesh than the energies' moved an energy of adsorption by up to 0.03 eV (1.4%), a wider cell (where the site was the same) by 0.010 eV (0.5%), and more held layers by 0.12 eV (6.2%), where the percentages are of those energies' mean size. Its low work function can bring the program's warning of density in the vacuum, but 7.5 Å more vacuum moved the energies of NH₃, NH₂ and Br by under 0.001 eV (0.1% of their binding). Vibrations are taken on a rigid slab, so by the reduced mass the stretch of a bond to one of its N, other than H's, can be a quarter or more too low.", "method": "Plane-wave PAW DFT in our DFT code. rev-vdW-DF2 made the structures and vibrations, from starts that learned potentials proposed, and r²SCAN+rVV10, optB88-vdW and RPBE are single points on those structures. optB88-vdW is close kin to rev-vdW-DF2, so their agreement shows little, and RPBE has no dispersion, so it binds large fragments too weakly. A star marks what is adsorbed. Each fragment is alone in its cell on a clean face, where a film that grows is crowded and rough. Energies are electronic, with no zero-point energy unless they say so. The slab is Ti48N48, with its lowest 48 atoms held, in a cell of 1.07 nm² by 25 Å, with a dipole correction. Its k-mesh is 2×2 shifted for structures and 3×3 for energies, which are extrapolated from a Gaussian smearing of 0.2 eV. Each energy had a search for lower electronic states. rev-vdW-DF2's also tested for a magnet, and the other methods have spin only where it found one. Wavenumbers are with the slab held still, so by the reduced mass the stretch of a bond to one of its atoms is too low, by up to about half where that atom is much the lighter. Reactants and products are each at their lowest found, and apart, from runs that aren't among those timed here. Atoms count as bonded within 1.22 times the sum of their covalent radii plus 0.1 Å, and hollows of different stacking aren't told apart.", "search": "The learned potential PET-MAD began 18 scans and 40 guesses with the bonds half made, and refined the lowest, which it also tried at 24 other places. Another learned potential climbed from 32 copies of the lowest tops. DFT tried 1 of the lowest paths, and a lower one may exist. Moves between sites and conformers are taken to be faster than the step. One calculator jumped between all these structures, which is the likely cause of any warning on its trajectory's energy.", "known_errors": ["Against 15 barriers of small molecules on Ru, Rh, Ir and NiAl, derived from measurements (three are those of functionals that match molecular beams, one of them RPBE), the mean absolute error was 0.41 eV (46% of the mean size) in rev-vdW-DF2, 0.50 (55%) in r²SCAN+rVV10, 0.35 (39%) in optB88-vdW and 0.16 (18%) in RPBE. On average rev-vdW-DF2 put the 7 from the gas 0.56 eV (77%) too low, the 5 splittings on the surface 0.29 eV (31%) too low and the 3 recombinations 0.28 eV (22%) too high. In rev-vdW-DF2, 29 differences between them of over 0.2 eV (0.87 on average) were 58% off, and 86% had the right sign. So rev-vdW-DF2 missed our pass mark (0.2 eV and 25%, with differences under 50% off and 85% right in sign). RPBE met it. Trends between faces are barely tested. No measured case had a halogen, a precursor or a large ligand, or was on Mo or a silicide.", "In all 26 whole reactions that were checked against tabulated enthalpies (of metal halides, carbonyls and RuO₄), all four methods put the way from the gaseous precursor to the film too far uphill, by a mean 1.6 to 1.9 eV a molecule (47% to 57% of the mean size). Their spread doesn't show this error, and how it's shared among the steps is unknown.", "A random 162 steps were searched again on PET-MAD alone, about three times as hard and from another seed. In rev-vdW-DF2 its top was over 0.1 eV lower (about 14% of a typical barrier) in 24, and that much higher in 11. Only 10 of the lower ones were converged saddles that lead to the products, and those were at most 0.5 eV lower.", "As a test of the program alone, VASP made r²SCAN+rVV10 single points on the same structures for 1099 steps of smaller fragments without spin. Its barriers differed from our DFT code's by a mean 0.004 eV (0.6% of their mean size), and by at most 0.03."], "outcome": "The top is a saddle that was converged on DFT's forces, with a negative curvature along its mode. DFT relaxations from its two sides gave the structures before and after it. Those could stop at 0.05 eV/Å, so either may be a shelf and no true minimum.", "top_above_the_reactants_eV": {"rev-vdW-DF2": 1.58, "r²SCAN+rVV10": 1.62, "optB88-vdW": 1.65, "RPBE": 1.64, "range": "0.07 eV, 4% of their mean size (0.07 eV without RPBE)"}, "reaction_energy_eV": {"rev-vdW-DF2": 0.9, "r²SCAN+rVV10": 0.74, "optB88-vdW": 0.79, "RPBE": 0.82, "range": "0.16 eV, 20% of their mean size (0.16 eV without RPBE)", "signs": "agree"}, "rates": {"about": "By transition-state theory, at kT/h over the highest in free energy of the top and the two sides, with no tunnelling, diffusion or count of equivalent paths. Where two fragments meet, a constant is per site, and is to be multiplied by both coverages. The adsorbate's atoms vibrate harmonically on a rigid slab, with imaginary modes and those under 50 cm⁻¹ raised to that, which understates the entropy of what is loosely bound.", "°C": [200, 300, 400], "forward": {"rev-vdW-DF2_zero_point_change_to_the_top_eV": -0.11, "rev-vdW-DF2_prefactor_over_the_top_at_300_°C_per_s": "5.0e+12", "log10_rate_constant_per_s": {"rev-vdW-DF2": [-3.0, -0.3, 1.7], "r²SCAN+rVV10": [-3.4, -0.6, 1.4], "optB88-vdW": [-3.8, -0.9, 1.1], "RPBE": [-3.7, -0.8, 1.2], "range": [0.8, 0.6, 0.6], "range_without_RPBE": [0.8, 0.6, 0.6]}}, "backward": {"rev-vdW-DF2_zero_point_change_to_the_top_eV": 0.01, "rev-vdW-DF2_prefactor_over_the_top_at_300_°C_per_s": "6.6e+12", "log10_rate_constant_per_s": {"rev-vdW-DF2": [5.5, 6.8, 7.7], "r²SCAN+rVV10": [3.4, 5.0, 6.2], "optB88-vdW": [3.6, 5.2, 6.4], "RPBE": [4.0, 5.6, 6.7], "range": [2.1, 1.8, 1.5], "range_without_RPBE": [2.1, 1.8, 1.5]}}}, "in_rev-vdW-DF2": {"apart": {"Ti(N(CH3)2)2(NH)Cl*": "Ti to 1 N and 4 Ti; N to 1 Ti (×3); Cl to 1 Ti", "Ti(N(CH3)2)2NCl*": "Ti to 1 N and 4 Ti; N to 1 Ti (×3); Cl to 1 Ti", "H*": "H to 1 Ti"}, "along_the_path": {"before": {"eV_against_the_top_on_the_structures_mesh": -1.56, "parting_N21–H22_Å": 1.02, "bonded": "Ti to 1 N and 4 Ti; N to 1 Ti (×3); Cl to 1 Ti"}, "top": {"eV_against_the_top_on_the_structures_mesh": 0.0, "parting_N21–H22_Å": 1.39, "bonded": "Ti to 1 N and 4 Ti; N to 1 Ti (×3); Cl to 1 Ti; H to 1 N and 1 Ti"}, "after": {"eV_against_the_top_on_the_structures_mesh": -0.34, "parting_N21–H22_Å": 2.12, "bonded": "Ti to 1 N and 4 Ti; N to 1 Ti (×3); Cl to 1 Ti; H to 1 N"}}, "at_the_top": {"bonds_to_the_slab_Å": {"Ti1–N(s)": [1.96], "Ti1–Ti(s)": [2.85, 2.95, 3.02, 3.12], "N6–Ti(s)": [2.24], "N15–Ti(s)": [2.26], "Cl20–Ti(s)": [2.56], "N21–Ti(s)": [1.93], "H22–N(s)": [1.3], "H22–Ti(s)": [1.95]}, "own_bonds_Å": {"Ti1–N6": 2.17, "C2–N6": 1.47, "N6–C7": 1.47, "Ti1–N15": 2.19, "C11–N15": 1.47, "N15–C16": 1.48, "Ti1–Cl20": 2.54, "Ti1–N21": 1.81}, "bader_charge_e": -0.9, "bader_charges_e": {"Ti1": 1.84, "C2": 0.3, "N6": -1.15, "C7": 0.31, "C11": 0.3, "N15": -1.14, "C16": 0.3, "Cl20": -0.71, "N21": -1.26}, "work_function_eV": {"clean": 3.17, "with_it": 3.71}, "d_band_centre_of_the_bonded_atoms_when_clean_eV": 0.79, "largest_move_of_a_slab_atom_Å": 0.27, "wavenumbers_cm-1": "1469i 87 109 118 143 161 162 179 192 197 208 232 234 252 275 281 299 302 328 332 353 378 401 418 500 519 553 721 902 911 960 1008 1011 1060 1064 1085 1090 1103 1110 1189 1194 1364 1370 1391 1394 1415 1417 1430 1433 1438 1441 1447 1450 1522 2772 2776 2810 2847 2896 2898 2899 2903 3042 3047 3055 3077", "structure_Å": "Ti1 0.00 0.00 1.99; C2 -2.66 -1.65 2.86; H3 -3.76 -1.70 2.69; H4 -2.19 -2.55 2.45; H5 -2.50 -1.65 3.95; N6 -2.12 -0.43 2.24; C7 -2.89 0.69 2.81; H8 -3.97 0.60 2.54; H9 -2.85 0.66 3.92; H10 -2.50 1.66 2.48; C11 3.06 -0.86 2.73; H12 2.79 -1.84 2.34; H13 3.04 -0.91 3.84; H14 4.12 -0.63 2.45; N15 2.17 0.20 2.24; C16 2.68 1.43 2.87; H17 3.73 1.63 2.55; H18 2.71 1.32 3.97; H19 2.06 2.30 2.66; Cl20 0.37 -2.46 2.51; N21 -0.11 1.81 1.91; H22 0.99 2.19 1.14; Ti(s) -0.63 2.00 0.06; Ti(s) 2.14 0.21 -0.02; Ti(s) -2.20 -0.59 0.01; Ti(s) 0.36 -2.33 -0.05; N(s) -0.05 -0.17 0.04; N(s) 1.65 2.37 0.04"}}, "run_times": ["a search for a fragment's poses with the learned potential PET-MAD (118 atoms): 730 s on 16 vCPUs (AMD EPYC).", "a search for a step's saddles with the learned potential PET-MAD (118 atoms): 780 s on 16 vCPUs (Intel Xeon).", "rev-vdW-DF2 search for a saddle and its ends in our DFT code, with the learned potential PET-MAD choosing the steps (118 atoms): 621 s on 16 vCPUs (AMD EPYC).", "rev-vdW-DF2 relaxation of a slab in our DFT code (96 atoms): 72 s on 16 vCPUs (Intel Xeon).", "rev-vdW-DF2 single point on a slab in our DFT code, with a search for lower electronic states, 3 runs (96 to 118 atoms): 53 to 373 s each on 16 vCPUs (AMD EPYC, Intel Xeon).", "r²SCAN+rVV10 single point on a slab in our DFT code, with a search for lower electronic states, 2 runs (96 to 118 atoms): 141 to 290 s each on 16 vCPUs (AMD EPYC, Intel Xeon).", "optB88-vdW single point on a slab in our DFT code, with a search for lower electronic states, 2 runs (96 to 118 atoms): 53 to 191 s each on 16 vCPUs (AMD EPYC).", "RPBE single point on a slab in our DFT code, with a search for lower electronic states, 2 runs (96 to 118 atoms): 68 to 125 s each on 16 vCPUs (Intel Xeon).", "searches for saddles and their ends with a learned potential, and not DFT (118 atoms): 24 s on one shared H100.", "rev-vdW-DF2 force constants of an adsorbate by finite differences in our DFT code, 4 runs (118 atoms): 688 to 1,107 s each on 16 vCPUs (AMD EPYC, Intel Xeon)."]}